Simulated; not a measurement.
{"formula": "Ca3Cu4Si2", "space_group": "C2/m", "property": "electric field gradients and quadrupole couplings", "method": {"name": "r²SCAN", "program": "dft", "known_error": "In our tests on 74 crystals, 83 quadrupole couplings of various elements lay typically 10% from the measured ones, and within 25% four times in five, though small ones can be far off."}, "notes": ["The gradients are for atoms at rest. Vzz is the tensor's principal value of largest size. A coupling is the size of eQVzz/h, for the isotope's tabulated quadrupole moment Q (Stone, IAEA, INDC(NDS)-0833, 2021). A site's number counts its element's sites in the structure's order."], "caution": "Some of these results are doubtful; see the notes after them.", "values": {"sites": {"Ca1": {"Vzz_1e21_V_per_m2": 1.88, "asymmetry": 0.45, "isotope": "43Ca", "quadrupole_coupling_size_MHz": 1.86, "highest_NQR_line_MHz": 0.389}, "Ca2": {"Vzz_1e21_V_per_m2": -1.52, "asymmetry": 0.12, "isotope": "43Ca", "quadrupole_coupling_size_MHz": 1.5, "highest_NQR_line_MHz": 0.321}, "Cu1": {"Vzz_1e21_V_per_m2": 4.57, "asymmetry": 0.53, "Vzz_axis": "at 70° to its shortest bond (to Si)", "isotope": "63Cu", "quadrupole_coupling_size_MHz": 24.3, "highest_NQR_line_MHz": 12.7}, "Cu2": {"Vzz_1e21_V_per_m2": 6.95, "asymmetry": 0.64, "Vzz_axis": "at 83° to its shortest bond (to Si)", "isotope": "63Cu", "quadrupole_coupling_size_MHz": 37.0, "highest_NQR_line_MHz": 19.7}, "Si": {"Vzz_1e21_V_per_m2": -0.72, "asymmetry": 0.22}}}, "structure": {"cell": {"a": 10.819, "b": 4.071, "c": 8.548, "beta": 111.47}, "sites": [["Ca", "2a", 0, 0, 0], ["Ca", "4i", 0.3767, 0, 0.3054], ["Cu", "4i", 0.1628, 0, 0.4395], ["Cu", "4i", 0.2776, 0, 0.936], ["Si", "4i", 0.3468, 0, 0.7026]], "relaxed_in": "r²SCAN", "starting_structure": "a calculated one from the Alexandria database"}, "ground_state": {"method": "r²SCAN", "program": "dft", "energy_above_hull_meV_per_atom": 50, "magnetic_order": "none"}, "notes_on_the_results": {"notes": ["By Löwdin's projections, Cu1's d orbitals hold 9.71 electrons, and dxy + dx²−y² − (dxz + dyz)/2 − dz² is −0.08, with z along the axis of Vzz; Cu2's d orbitals hold 9.75 electrons, and dxy + dx²−y² − (dxz + dyz)/2 − dz² is −0.02, with z along the axis of Vzz. These counts move charge from anions to cations, so they compare only between sites with like neighbours, and to about 0.03 electron. A positive imbalance makes Vzz more positive, but uneven p orbitals, which aren't counted, often outweigh it.", "At Ca1, Ca2 and Si, a coarser mesh of k-points may change the gradient by up to a quarter, or by 0.04 × 10²¹ V/m² where it is small."]}, "run_times": {"this_property": ["r²SCAN single point with electric field gradients, 2 runs (9 atoms): 19 s (1,152 k-points) and 36 s (2,304 k-points) on 16 vCPUs (AMD EPYC).", "r²SCAN single point (9 atoms, 480 k-points): 14 s on 16 vCPUs (AMD EPYC).", "Together these used 18 vCPU-minutes."]}}